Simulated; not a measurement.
{"formula": "BaSrS2", "space_group": "R3m", "property": "spin–orbit splittings at the band edges", "method": {"name": "r²SCAN with spin–orbit coupling", "program": "dft", "known_error": "In our tests on 11 semiconductors with no atom heavier than tellurium, r²SCAN's split-off energies were typically 5% under the measured ones (in Carrier and Wei, arXiv:cond-mat/0403409), while its gaps are usually too narrow, and its spin splittings have had only one test against measurement (Sakano et al., arXiv:1205.3005)."}, "notes": ["The bands, and so the gap, were made self-consistent with spin–orbit coupling, with no atom moved.", "Coordinates of k are in the reciprocal axes of the conventional cell.", "The remaining notes are on the crystal's structure and ground state.", "The gap in r²SCAN+rVV10 is typically 20 to 30% too narrow, by our tests."], "caution": "The crystal's structure or ground state is in some doubt; see the notes after the results.", "structure": {"cell": {"a": 4.28, "c": 22.439}, "sites": [["Ba", "3a", 0, 0, 0], ["Sr", "3a", 0, 0, 0.169], ["S", "3a", 0, 0, 0.5796], ["S", "3a", 0, 0, 0.7566]], "relaxed_in": "r²SCAN+rVV10", "starting_structure": "a calculated one from the Alexandria database"}, "values": {"r²SCAN_gap_without_the_coupling_eV": 2.76, "r²SCAN_gap_with_the_coupling_eV": 2.75, "valence_top_at": "Γ", "conduction_bottom_at": "zone-boundary point k = (0, 0.5, 1)", "valence_spin_splitting_meV": 0, "valence_spin_splitting_coefficient_α_eV_Å": "under 0.05", "conduction_spin_splitting_meV": 0, "conduction_spin_splitting_coefficient_α_eV_Å": "under 0.05"}, "ground_state": {"method": "r²SCAN+rVV10", "program": "dft", "energy_above_hull_meV_per_atom": 85, "magnetic_order": "none"}, "notes_on_the_results": {"notes": ["Without the coupling, neither edge is a threefold level that lies clear of the other bands, so no split-off energy is given.", "Spins at the valence edge: the band's two branches lie within 1 meV of each other. Near Γ they have no splitting that is linear in k, or one with a coefficient under 0.05 eV Å.", "Spins at the conduction edge: the band's two branches lie within 1 meV of each other. Near the zone-boundary point k = (0, 0.5, 1) they have no splitting that is linear in k, or one with a coefficient under 0.05 eV Å. The fit gives about 0.043, which is too small to be resolved here.", "The remaining notes are on the crystal's structure and ground state.", "Another structure of this formula, one from Alexandria in space group R-3m, lies 72 meV per atom below the crystal."]}, "run_times": {"this_property": ["r²SCAN single point, 2 runs (4 atoms): 4 s (81 k-points) and 8 s (392 k-points) on 4 vCPUs (Intel Xeon).", "r²SCAN single point with band energies, 2 runs (4 atoms, 81 k-points): 5 s (bands at 8 k-points) and 8 s (bands at 68 k-points) on 4 vCPUs (Intel Xeon).", "r²SCAN+SOC single point with band energies (4 atoms, 81 k-points, with a search for the band edges over many further k-points): 9 s on 16 vCPUs (AMD EPYC).", "Together these used 4.1 vCPU-minutes."]}}